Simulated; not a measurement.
{"formula": "RbGeAs", "space_group": "R3m", "property": "effective masses", "method": {"name": "r²SCAN+rVV10 without spin–orbit coupling or phonons, as the bare bands' conductivity masses, averaged over each edge's carriers at 300 K", "program": "The DFT code and BoltzTraP2 26.3.1", "known_error": "In our tests against HSE06 with spin–orbit coupling, r²SCAN's mean masses were 8% off for the electrons of 12 semiconductors and 13% off for the holes of nine, which were mostly too light."}, "notes": ["A carrier's mass is the harmonic mean over directions.", "The distance to the next band is the least at one k-point, among the states within 0.1 eV of the edge.", "Coordinates of k are in the reciprocal axes of the conventional cell."], "caution": "The crystal's structure or ground state is in some doubt; see the notes after the results.", "values": {"electron_mass_mₑ": 0.14, "electron_masses_by_direction_mₑ": {"in the ab plane": 0.13, "along c": 0.14}, "electron_density_of_states_mass_mₑ": 0.13, "effective_density_of_conduction_states_at_300_K_per_cm3": 1.2e+18, "conduction_bottom_at": "zone-boundary point k = (0, 0, 1.5)", "distance_to_the_next_conduction_band_eV": 1.46, "hole_mass_mₑ": 0.31, "hole_masses_by_direction_mₑ": {"in the ab plane": 1.0, "along c": 0.13}, "hole_density_of_states_mass_mₑ": 1.1, "effective_density_of_valence_states_at_300_K_per_cm3": 2.9e+19, "valence_top_at": "near k = (0.02, 0.05, 1.48)", "distance_to_the_next_valence_band_eV": 0.96}, "structure": {"cell": {"a": 3.906, "c": 19.409}, "sites": [["Rb", "3a", 0, 0, 0], ["Ge", "3a", 0, 0, 0.4737], ["As", "3a", 0, 0, 0.2014]], "relaxed_in": "r²SCAN+rVV10", "starting_structure": "a calculated one from the Alexandria database"}, "ground_state": {"method": "r²SCAN+rVV10", "program": "dft", "energy_above_hull_meV_per_atom": 58, "magnetic_order": "none"}, "notes_on_the_results": {"notes": ["The remaining notes are on the crystal's structure and ground state.", "In r²SCAN+rVV10, a gap as narrow as this crystal's is often half the real one, or less."]}, "run_times": {"this_property": ["r²SCAN+rVV10 single point with band energies, 7 runs (3 atoms, 256 k-points): from 5 s (bands at 7 k-points) to 13 s (bands at 212 k-points) on 4 vCPUs (Intel Xeon), summing to 63 s.", "BoltzTraP2, band interpolation and Boltzmann transport (3 atoms, 2 bands, 451 irreducible k-points): 46 s on 4 vCPUs (Intel Xeon).", "Together these used 7.3 vCPU-minutes."]}}